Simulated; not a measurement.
{"formula": "Sc3NiPd2", "space_group": "P-3m1", "property": "relaxed structure and formation energy", "method": {"name": "r²SCAN", "program": "dft", "known_error": "On alloys and other crystals with few anions or none in our tests, it missed measured formation enthalpies by 0.05 eV per atom and volumes by 1.5% on average. Its competing phases and elements may have used any of our builds. Put on one zero, their energies agreed within 0.13 meV per atom in nine of ten, but about one magnetic run in fifty ended in another state."}, "notes": ["A learned potential took the relaxation's first steps, and DFT finished it. No distortion of lower symmetry was looked for, except any that an order of spins or orbitals brings, so the crystal may be unstable against one.", "The hull is built from a list of measured and predicted phases of these elements, in the same method. Most of those were relaxed by a learned potential and then loosely by DFT, which in a few left the potential's cell as it was.", "In our tests the cohesive energies of 22 transition metals missed by 0.4 eV per atom on average, and a compound carries its elements' errors in proportion.", "The states at the Fermi level are averaged over about 0.1 eV.", "A label such as Sc1 counts that element's sites, in the structure's order.", "The formation energy is relative to hcp Sc (ferromagnetic in r²SCAN, unlike the real metal; the moments lower that metal by about 40 meV per Sc atom), ferromagnetic fcc Ni and fcc Pd (ferromagnetic in r²SCAN, unlike the real metal; the moments lower that metal by about 10 meV per Pd atom)."], "values": {"formation_energy_eV_per_atom": -0.747, "energy_above_hull_meV_per_atom": 14, "cohesive_energy_eV_per_atom": 4.9, "band_gap_eV": 0.0, "states_at_fermi_level_per_eV_per_atom": 0.62, "unenhanced_sommerfeld_coefficient_mJ_per_K2_per_mol_of_atoms": 1.46, "density_g_per_cm3": 6.55, "volume_Å3_per_atom": 17.17, "magnetic_order": "none", "dimensions_of_bonding": 3, "is_polar": false, "nearest_neighbours_Å": {"Sc–Pd": 2.75, "Sc–Ni": 2.76}, "neighbours": {"Sc1": "5 Pd (1 at 2.75, 3 at 2.83 and 1 at 2.88 Å), 3 Ni at 2.80 Å and 6 Sc (3 at 3.22 and 3 at 3.25 Å)", "Sc2": "4 Ni (1 at 2.80 and 3 at 2.82 Å), 4 Pd (1 at 2.80 and 3 at 2.81 Å) and 6 Sc (3 at 3.22 and 3 at 3.24 Å)", "Sc3": "1 Ni at 2.76 Å, 7 Pd (3 at 2.80, 3 at 2.84 and 1 at 2.90 Å) and 6 Sc (3 at 3.25 and 3 at 3.32 Å)", "Ni": "8 Sc (1 at 2.76, 4 at 2.80 and 3 at 2.82 Å) and 6 Pd (3 at 3.24 and 3 at 3.25 Å)", "Pd1": "8 Sc (2 at 2.75 and 6 at 2.81 Å) and 6 Ni at 3.25 Å", "Pd2": "8 Sc (6 at 2.84 and 2 at 2.88 Å) and 6 Pd at 3.26 Å", "Pd3": "8 Sc (4 at 2.80, 3 at 2.83 and 1 at 2.90 Å), 3 Ni at 3.24 Å and 3 Pd at 3.26 Å"}, "lowest_mixture_of_other_formulas": [{"formula": "ScPd", "space_group": "Pm-3m", "share_of_atoms": 0.667, "formation_energy_eV_per_atom": -0.908, "structure_is_from": "the Materials Project"}, {"formula": "ScNi", "space_group": "Pm-3m", "share_of_atoms": 0.333, "formation_energy_eV_per_atom": -0.466, "structure_is_from": "the Materials Project"}], "energy_above_that_mixture_meV_per_atom": 14}, "structure": {"cell": {"a": 4.597, "c": 11.258}, "sites": [["Sc", "2c", 0, 0, 0.2444], ["Sc", "2d", "1/3", "2/3", 0.0823], ["Sc", "2d", "1/3", "2/3", 0.5886], ["Ni", "2d", "1/3", "2/3", 0.8336], ["Pd", "1a", 0, 0, 0], ["Pd", "1b", 0, 0, 0.5], ["Pd", "2d", "1/3", "2/3", 0.3313]], "relaxed_in": "r²SCAN", "before_relaxation": {"source": "a calculated one from the Alexandria database", "space_group": "P-3m1", "cell": {"a": 4.63, "c": 11.335}, "sites": [["Sc", "2c", 0, 0, 0.2447], ["Sc", "2d", "1/3", "2/3", 0.0824], ["Sc", "2d", "1/3", "2/3", 0.5885], ["Ni", "2d", "1/3", "2/3", 0.8331], ["Pd", "1a", 0, 0, 0], ["Pd", "1b", 0, 0, 0.5], ["Pd", "2d", "1/3", "2/3", 0.3315]]}}, "notes_on_the_results": {"notes": ["Another structure of this formula, one from Alexandria in space group P4/mmm, lies 9 meV per atom below the crystal. That structure has a formation energy of −0.756 eV per atom and 17.1 Å³ per atom, and is listed with 6 atoms in its primitive cell. On its own mesh of k-points, that structure's gap is zero in r²SCAN.", "No lower state came from starting with parallel or opposed spins."]}, "run_times": {"relaxation_and_ground_state": ["The learned potential PET-OMat, first guess at the structure, which DFT may not use (12 atoms): 13 s on 4 vCPUs (AMD EPYC).", "r²SCAN single point, 7 runs (12 atoms): from 15 s (256 k-points, light settings) to 73 s (243 k-points, spin-polarised, light settings) on 4 vCPUs (Intel Xeon), summing to 4.6 min.", "r²SCAN single point, 5 runs: from 12 s (12 atoms, 605 k-points) to 1.9 min (24 atoms, 128 k-points, spin-polarised, light settings) on 16 vCPUs (Intel Xeon), summing to 4.8 min.", "r²SCAN relaxation (12 atoms, 243 k-points, 4 steps): 13 s on 16 vCPUs (Intel Xeon).", "r²SCAN single point with band energies (12 atoms, 243 k-points, bands at 139 k-points): 13 s on 16 vCPUs (Intel Xeon).", "Together these used 1.7 vCPU-hours."]}}